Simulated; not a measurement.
{"formula": "BaNiSn", "space_group": "P2_1/c", "property": "orbital make-up of the electronic states", "method": {"name": "r²SCAN, with Löwdin's projections of the states", "program": "our DFT code", "known_error": "In our tests on 61 crystals, our DFT code and VASP agreed within 0.05 eV on a centre and 1 point on a share nine times in ten, but another choice of orbitals often changes a share by 10 to 60% of itself, and typically moves a centre by 0.1 eV, or by 0.3 for an early metal's d and 0.7 for a metal's p."}, "notes": ["Our DFT code projects the states on free atoms' orbitals, made orthogonal by Löwdin's method, and our own script averages over energy, so counts and shares are approximate.", "A shell's centre is the mean energy of the middle 80% of its filled states, over all its element's atoms, and its marks are the means around their 10% and 90% points. Its count includes its share of the bonds, so a formally empty shell has one too.", "Energies are from the Fermi level, and states are counted down to −12 eV, or −17 for Ba 5p, Sn 5s and Sn 5p. A shell may have gaps between its marks, so its centre is a mean and needn't be a level. Weight in a distant band can pull a mark far out, and the centre too.", "Densities of states are of both spins, and are converged to about 5%, except beside narrow peaks and in dips. Those at the Fermi level are averaged over about 0.1 eV, so beside a steep edge they take in its tail.", "The rest of the states lies in shells that aren't named, such as most elements' outer s, or in no orbital, as between the atoms. Most metals' empty p shells aren't projected on, so their neighbours' counts and shares take in part of that weight.", "The empty d shell of Ba is projected on for the shares, and not for the counts.", "The d shell of Ba is wide enough to take in part of the neighbours' states, so its weight at the Fermi level can be too high.", "These states are calculated without spin–orbit coupling, which would split Ba 5p and Sn 5p."], "structure": {"cell": {"a": 6.829, "b": 6.891, "c": 8.317, "beta": 122.3}, "sites": [["Ba", "4e", 0.1986, 0.1477, 0.4063], ["Ni", "4e", 0.3974, 0.599, 0.3444], ["Sn", "4e", 0.2952, 0.6484, 0.5923]], "relaxed_in": "r²SCAN", "starting_structure": "a calculated one from the Alexandria database"}, "values": {"filled_shells": {"Ba 5p": {"electrons_per_atom": 6.0, "centre_eV": -13.82, "lower_mark_eV": -14.1, "upper_mark_eV": -13.5}, "Ni 3d": {"electrons_per_atom": 9.0, "centre_eV": -1.58, "lower_mark_eV": -2.5, "upper_mark_eV": -0.9}, "Sn 5s": {"electrons_per_atom": 1.6, "centre_eV": -7.36, "lower_mark_eV": -8.1, "upper_mark_eV": -4.5}, "Sn 5p": {"electrons_per_atom": 3.5, "centre_eV": -2.07, "lower_mark_eV": -4.2, "upper_mark_eV": -0.5}}, "states_at_the_fermi_level_per_eV_per_atom": 0.32, "mean_states_per_eV_per_atom_in_ranges_from_the_fermi_level": {"−1.5 to 0 eV": 1.48, "−0.3 to 0 eV": 0.44, "0 to 0.3 eV": 0.34, "0 to 1.5 eV": 0.56}, "shares_at_the_fermi_level_percent": {"Sn 5p": 36, "Ni 3d": 30, "Ba 5d": 23, "Sn 5s": 2, "the rest": 10}, "states_at_the_fermi_level_per_eV_per_atom_of_its_element": {"Ba 5d": 0.22, "Ni 3d": 0.29, "Sn 5s": 0.015, "Sn 5p": 0.34}}, "ground_state": {"method": "r²SCAN", "program": "our DFT code", "energy_above_hull_meV_per_atom": 65, "magnetic_order": "none"}, "notes_on_the_results": {"notes": ["Within 1.5 eV of the Fermi level the density of states, per eV and atom and averaged over about 0.1 eV, is highest (4.44) at −1.35 eV. It stays above half of that from −1.58 to −1.18 eV, which reaches beyond those 1.5 eV. Within 1.5 eV of the Fermi level it is lowest (0.31) at +0.05 eV."]}, "run_times": {"this_property": ["Our DFT code, r²SCAN single point with density of states, 2 runs (12 atoms, 150 k-points, 10×10×10 k-mesh for the density of states): 56 to 71 s each on 16 vCPUs (AMD EPYC).", "Of these, the runs added for the analysis of the shells (methods run: r²SCAN) used 15 vCPU-minutes.", "Of these, the runs added for the analysis of the Fermi level (methods run: r²SCAN) used 19 vCPU-minutes.", "A calculation may also rest on runs that weren't added for it."]}}